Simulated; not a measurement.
{"formula": "EuB6", "space_group": "Pm-3m", "property": "the elastic constants, and the bulk, shear and Young's moduli", "method": {"name": "small strains, starting from the crystal as relaxed in revPBE+D3", "program": "our DFT code", "run_in": "revPBE+D3", "as_run": ["Our DFT code strained the relaxed crystal, in revPBE+D3."], "in_general": "The cell is strained slightly along each independent direction, its atoms are relaxed, and the elastic constants are read from the stresses, in the ground state's own method and magnetic order. The moduli are Hill's means for a dense polycrystal at 0 K. They say how a perfect crystal gives at first, and nothing of when it yields or breaks. Our DFT code, VASP or ABINIT gives the forces and stresses, and our own scripts fit the constants to them. Outside our DFT code they also relax the atoms, and they correct VASP's stress for its cutoff."}, "notes": ["Our DFT code strained the relaxed crystal, in revPBE+D3."], "caution": "Some of these results are doubtful; see the notes after them.", "structure": {"cell": {"a": 4.116}, "sites": [["Eu", "1a", 0, 0, 0], ["B", "6f", 0.2003, 0.5, 0.5]], "relaxed_in": "revPBE+D3", "starting_structure": "a measured one from the Crystallography Open Database"}, "values": {"bulk_modulus_in_GPa": 158, "shear_modulus_in_GPa": 111, "Young's_modulus_in_GPa": 271}, "notes_on_the_results": {"notes": ["Elastic constants in GPa (atoms relaxed under strains of about 2%): C₁₁ = 458, C₁₂ = 8.5, C₄₄ = 66.7.", "A polycrystal, by Hill's mean: bulk modulus 158 GPa, shear modulus 111 GPa, Young's modulus 271 GPa, Poisson's ratio 0.22. The crystal is so anisotropic that the mean is only a rough guide, since Reuss's and Voigt's bounds put the shear modulus between 92.8 and 130 GPa."]}, "run_times": {"this_calculation": ["Our DFT code, revPBE+D3 relaxation in a fixed cell for the elastic constants, 3 runs (7 atoms, 17×17×17 k-mesh, spin-polarised): from 13 s (3 steps) to 90 s (5 steps) on 16 vCPUs, summing to 3.0 min."]}}